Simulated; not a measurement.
{"formula": "MnCu12Zn3", "space_group": "P4/mmm", "property": "Bader charges", "method": {"name": "r²SCAN, with Bader's analysis of the density", "program": "our DFT code", "known_error": "In our tests on over 100 crystals, our DFT code's and VASP's mean charges of an element differed by 0.01 e in the median, and by about 0.3 e at most, in perchlorates, where our DFT code's match a calculation with all the electrons."}, "notes": ["Sites are numbered by element in the order of the structure's list, and are given only where an element's atoms differ by 0.05 e or more.", "A Bader charge is not an oxidation state: in a salt it's usually smaller, and in an alloy it also counts how the atoms share the space.", "Our own script averages the atoms' charges, and gives any maximum of the density on a bond between two like atoms of a non-metal or metalloid to those atoms.", "Electrons between the atoms, as in an electride, count as an atom's unless the density has a maximum there.", "The remaining notes are on the crystal's structure and ground state.", "r²SCAN can give a metal moments that are too large, or that the real one lacks, and can choose the wrong order."], "caution": "The crystal's structure or ground state is in some doubt; see the notes after the results.", "structure": {"cell": {"a": 3.644, "c": 14.483}, "sites": [["Mn", "1a", 0, 0, 0], ["Cu", "1c", 0.5, 0.5, 0], ["Cu", "1d", 0.5, 0.5, 0.5], ["Cu", "2h", 0.5, 0.5, 0.2519], ["Cu", "4i", 0, 0.5, 0.1273], ["Cu", "4i", 0, 0.5, 0.3758], ["Zn", "1b", 0, 0, 0.5], ["Zn", "2g", 0, 0, 0.2517]], "relaxed_in": "r²SCAN", "starting_structure": "a calculated one from the Alexandria database"}, "values": {"mean_charges_e": {"Mn": 0.69, "Cu": -0.11, "Zn": 0.23}, "charges_of_unlike_sites_e": {"Cu1": -0.23, "Cu2": -0.08, "Cu3": -0.08, "Cu4": -0.15, "Cu5": -0.08}, "mean_basin_volumes_Å3": {"Mn": 11.1, "Cu": 12.2, "Zn": 11.7}}, "ground_state": {"method": "r²SCAN", "program": "our DFT code", "energy_above_hull_meV_per_atom": 12, "magnetic_order": "antiferromagnetic"}, "notes_on_the_results": {"notes": ["The remaining notes are on the crystal's structure and ground state.", "A non-collinear magnetic order, of which none was calculated, is likely to be lower."]}, "run_times": {"this_property": ["Our DFT code, r²SCAN single point with Bader charges (64 atoms, 512 k-points, spin-polarised): 16 min on 32 vCPUs (Intel Xeon)."]}}